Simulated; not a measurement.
{"step": "BHI* → BI* + H*", "face": "Mo(110)", "about": "Part of a network of reactions for the thermal atomic layer deposition of Mo on itself. The slab was cut from the crystal at rev-vdW-DF2's lattice (a = 3.149 Å), and is 6.7 Å thick, with its lowest 50% of atoms held. In rev-vdW-DF2's tests of this slab with Cl, CO and an adatom, a finer k-mesh than the energies' moved an energy of adsorption by up to 0.03 eV (1.5%), a wider cell (where the site was the same) by 0.02 eV (0.8%), and more held layers by 0.02 eV (0.9%), where the percentages are of those energies' mean size. ", "method": "Plane-wave PAW DFT in our DFT code. rev-vdW-DF2 made the structures and vibrations, from starts that learned potentials proposed, and r²SCAN+rVV10, optB88-vdW and RPBE are single points on those structures. optB88-vdW is close kin to rev-vdW-DF2, so their agreement shows little, and RPBE has no dispersion, so it binds large fragments too weakly. A star marks what is adsorbed. Each fragment is alone in its cell on a clean face, where a film that grows is crowded and rough. Energies are electronic, with no zero-point energy unless they say so. The slab is Mo64, with its lowest 32 atoms held, in a cell of 1.12 nm² by 22.5 Å, with a dipole correction. Its k-mesh is 2×2 shifted for structures and 3×3 for energies, which are extrapolated from a Gaussian smearing of 0.2 eV. Each energy had a search for lower electronic states. rev-vdW-DF2's also tested for a magnet, and the other methods have spin only where it found one. Wavenumbers are with the slab held still, so by the reduced mass the stretch of a bond to one of its atoms is too low, by up to about half where that atom is much the lighter. Reactants and products are each at their lowest found, and apart, from runs that aren't among those timed here. Atoms count as bonded within 1.22 times the sum of their covalent radii plus 0.1 Å, and hollows of different stacking aren't told apart.", "search": "The learned potential PET-MAD began 18 scans and 40 guesses with the bonds half made, and refined the lowest, which it also tried at 24 other places. Another learned potential climbed from 32 copies of the lowest tops. A second search began from a low pose of BHI* that DFT had relaxed, and DFT also tried pulling that apart. DFT tried 1 of the lowest paths, and a lower one may exist. Moves between sites and conformers are taken to be faster than the step. One calculator jumped between all these structures, which is the likely cause of any warning on its trajectory's energy.", "known_errors": ["Against 15 barriers of small molecules on Ru, Rh, Ir and NiAl, derived from measurements (three are those of functionals that match molecular beams, one of them RPBE), the mean absolute error was 0.41 eV (46% of the mean size) in rev-vdW-DF2, 0.50 (55%) in r²SCAN+rVV10, 0.35 (39%) in optB88-vdW and 0.16 (18%) in RPBE. On average rev-vdW-DF2 put the 7 from the gas 0.56 eV (77%) too low, the 5 splittings on the surface 0.29 eV (31%) too low and the 3 recombinations 0.28 eV (22%) too high. In rev-vdW-DF2, 29 differences between them of over 0.2 eV (0.87 on average) were 58% off, and 86% had the right sign. So rev-vdW-DF2 missed our pass mark (0.2 eV and 25%, with differences under 50% off and 85% right in sign). RPBE met it. Trends between faces are barely tested. No measured case had a halogen, a precursor or a large ligand, or was on Mo or a silicide.", "A random 162 steps were searched again on PET-MAD alone, about three times as hard and from another seed. In rev-vdW-DF2 its top was over 0.1 eV lower (about 14% of a typical barrier) in 24, and that much higher in 11. Only 10 of the lower ones were converged saddles that lead to the products, and those were at most 0.5 eV lower.", "As a test of the program alone, VASP made r²SCAN+rVV10 single points on the same structures for 1099 steps of smaller fragments without spin. Its barriers differed from our DFT code's by a mean 0.004 eV (0.6% of their mean size), and by at most 0.03."], "outcome": "On the lowest proposed path DFT couldn't converge this step's saddle, so the barrier is only an estimate, which may be too high or too low. The top is no stationary point: DFT relaxed it with its reacting coordinates held where PET-MAD's path was highest, and with springs on any other bond within the adsorbate that was about to part. Its distances from the slab were held too, as a first relaxation slid away from that point or was otherwise unsound. ", "reaction_energy_eV": {"rev-vdW-DF2": -0.08, "r²SCAN+rVV10": -0.14, "optB88-vdW": -0.06, "RPBE": -0.06, "range": "0.08 eV, of values near zero (0.08 eV without RPBE)", "signs": "agree"}, "in_rev-vdW-DF2": {"apart": {"BHI*": "B to 4 Mo; H to 1 Mo; I to 1 Mo", "BI*": "B to 4 Mo; I to 1 Mo", "H*": "H to 3 Mo"}, "at_the_top": {"bonds_to_the_slab_Å": {"B1–Mo(s)": [2.09, 2.17, 2.48, 2.71], "H2–Mo(s)": [1.87, 2.11], "I3–Mo(s)": [2.88]}, "own_bonds_Å": {"B1–I3": 2.23}, "bader_charge_e": -0.88, "bader_charges_e": {"B1": -0.35, "H2": -0.32, "I3": -0.21}, "work_function_eV": {"clean": 4.84, "with_it": 4.62}, "d_band_centre_of_the_bonded_atoms_when_clean_eV": -0.21, "largest_move_of_a_slab_atom_Å": 0.11, "wavenumbers_cm-1": "748i 9 53 122 212 450 653 730 1425", "structure_Å": "B1 0.00 0.00 1.38; H2 1.75 0.23 1.40; I3 -0.57 -1.51 2.92; Mo(s) -0.91 -1.45 0.05; Mo(s) -1.74 1.19 0.06; Mo(s) 1.90 -1.37 0.04; Mo(s) 0.99 1.25 0.03"}}, "run_times": ["a search for a fragment's poses with the learned potential PET-MAD (67 atoms): 116 s on 16 vCPUs (AMD EPYC).", "a search for a step's saddles with the learned potential PET-MAD, 2 runs (67 atoms): 209 to 501 s each on 16 vCPUs (AMD EPYC).", "rev-vdW-DF2 search for a saddle and its ends in our DFT code, with the learned potential PET-MAD choosing the steps, 3 runs (67 atoms): 913 to 2,836 s each on 16 vCPUs (AMD EPYC, Intel Xeon).", "rev-vdW-DF2 relaxation of a slab in our DFT code (64 atoms): 29 s on 16 vCPUs (AMD EPYC).", "rev-vdW-DF2 single point on a slab in our DFT code, with a search for lower electronic states, 3 runs (64 to 67 atoms): 19 to 375 s each on 16 vCPUs (AMD EPYC, Intel Xeon).", "r²SCAN+rVV10 single point on a slab in our DFT code, with a search for lower electronic states, 2 runs (64 to 67 atoms): 123 to 377 s each on 16 vCPUs (AMD EPYC, Intel Xeon).", "optB88-vdW single point on a slab in our DFT code, with a search for lower electronic states, 2 runs (64 to 67 atoms): 37 to 114 s each on 16 vCPUs (AMD EPYC, Intel Xeon).", "RPBE single point on a slab in our DFT code, with a search for lower electronic states, 2 runs (64 to 67 atoms): 32 to 34 s each on 16 vCPUs (AMD EPYC).", "searches for saddles and their ends with a learned potential, and not DFT (67 atoms): 17 s on one shared H100.", "rev-vdW-DF2 relaxation of a held top in our DFT code, with the learned potential PET-MAD choosing the steps, 2 runs (67 atoms): 67 to 88 s each on 16 vCPUs (AMD EPYC).", "rev-vdW-DF2 force constants of an adsorbate by finite differences in our DFT code (67 atoms): 256 s on 16 vCPUs (AMD EPYC)."]}